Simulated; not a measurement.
{"material": "amorphous SiO₂/largely crystalline HfO₂ with an oxide layer of 75% Sn and 25% Mo", "family": "dipole layers between amorphous silica and largely crystalline hafnia", "design": {"dopant": "Sn", "codopant": "Mo", "share": 25}, "added_cations_1e14_per_cm2": {"Mo": 1.81, "Sn": 5.44}, "method": "Learned potentials made this structure. NEP89 quenched the two films, and PET-MAD relaxed them, and then, with every mass set to 25 u, melted the middle of the stack at 5000 K, held it at 3200 K for 4.5 ps, cooled it to 1400 K in 9 ps and then to 100 K, and relaxed it. r²SCAN at 500 eV (PAW, Γ point, dipole correction) then relaxed it for up to 12 steps, towards 0.12 eV/Å. Atoms tagged 0 stayed where the potentials put them, and those tagged 2 moved as one body. The undoped stacks' and crystalline oxides' values were calculated beforehand in the DFT code, with the same PAW files. A threshold shift is the vacuum step of a blank, which is the same stack with a layer of HfO₂, less this stack's.", "check_against_measurements": "This method missed its check: for six elements, differences between mean shifts were 0.32 V off, where 0.25 was allowed and predicting no change gives 0.44. That supports a large change's direction, and not its size. The other quantities are unchecked. No measured shift was compared for Mo. No measured shift was compared for Sn.", "limits": "There is no silicon channel, gate metal or fixed charge, and the layer was put at the interface by hand. The potentials have no explicit long-range electrostatics. PET-MAD's energies favour large dipoles more than r²SCAN's do, so it probably exaggerates differences between layers. The slab's free faces can set its gap. The melt's height is fixed by an assumed volume for each oxide, which the added thickness mostly repeats.", "note": "This is one small glass. Its step scatters from glass to glass by 0.6 to 1.2 V, depending on the layer, so only the mean of many is a prediction. A state's shares are as the DFT code divides it among the atoms, and another division would give other shares.", "zero_of_the_shifts": "The blank only adds HfO₂ to HfO₂, which should shift nothing, yet its vacuum step lies 0.26 ± 0.05 V from that of the stack with no layer, for an unknown cause. So the zero of these shifts is unsure by about that much, and those from the blank were mostly more negative than the measured ones. This layer's mean shift is negative from the blank and positive from the stack with no layer, so the calculation doesn't show which way it moves a threshold.", "threshold_shift_of_all_cells_V": {"mean": -0.128, "standard_error": 0.074, "cells": 120, "mean_from_the_stack_with_no_layer": 0.146}, "r2SCAN": {"vacuum_step_hafnia_less_silica_eV": -1.674, "slab_gap_eV": 2.382, "highest_filled_state_shares": {"O": 0.96, "Si": 0.0, "Hf": 0.02, "Mo": 0.01, "Sn": 0.01}, "lowest_empty_state_shares": {"O": 0.36, "Si": 0.0, "Hf": 0.05, "Mo": 0.58, "Sn": 0.01}, "threshold_shift_V": 0.9, "largest_force_left_eV_per_angstrom": 1.895, "dopants": {"Mo": {"effective_coordination_number": 4.6, "oxygen_bond_angstrom": 1.858, "share_of_its_oxygens_on_Si": 0.0, "share_of_its_oxygens_on_Hf": 0.73}, "Sn": {"effective_coordination_number": 5.02, "oxygen_bond_angstrom": 2.059, "share_of_its_oxygens_on_Si": 0.23, "share_of_its_oxygens_on_Hf": 0.65}}, "Si_O_Si_bridges": 45, "oxygens_on_one_Si": 6, "O_O_bonds": 0}, "structure_from_the_learned_potentials": {"cell_angstrom": [10.5, 10.5, 30.0], "elements": "O O O O O O Si O O O O Si O Si O O O O O O Si Si O O O Si O O Si Si O O Si O O O Si Si O O O Si O Si O Si O O O O O Si Si Si O O Si Si O Si O Si O Si O O O Si O O O Si O O O Hf O O O Hf Hf Hf O O O Hf Hf O O O O O O O O O O O Hf O O Hf O Hf O Hf O O Hf Hf O O Hf O O Hf Hf Hf O O O O O Hf Hf Hf O O O O O O Hf O O O Hf Hf O O Hf Hf O O O O Mo O O O O Sn O O O O O O O O O O Sn O Mo Sn O Sn Sn Sn", "tags": "10001101011011010100010001101011110100110100101110011000110110110010001012112222121121221212222111111221211221212112211222212111121221121112221211111111111111111111111111", "positions_angstrom": [[10.251, 4.883, 12.468], [0.661, 9.747, 8.312], [6.392, 0.08, 6.047], [7.056, 6.276, 7.937], [9.08, 1.085, 11.991], [6.534, 4.442, 9.746], [3.548, 4.322, 8.559], [4.08, 9.678, 13.448], [1.014, 5.761, 5.689], [2.178, 8.782, 10.469], [5.917, 7.682, 12.786], [2.032, 4.522, 5.988], [3.139, 6.763, 11.829], [6.589, 9.414, 10.101], [0.21, 8.219, 6.194], [8.695, 2.229, 9.634], [8.786, 9.761, 7.037], [3.59, 5.404, 9.723], [6.623, 9.384, 8.461], [3.448, 2.837, 9.206], [7.683, 5.137, 8.868], [5.398, 9.241, 12.628], [4.848, 4.446, 7.589], [6.923, 8.059, 6.112], [3.56, 4.6, 5.336], [10.401, 5.817, 9.616], [4.902, 4.545, 11.832], [0.083, 6.417, 8.1], [1.645, 10.024, 9.601], [8.781, 2.547, 8.061], [7.378, 8.086, 10.654], [2.349, 4.328, 11.85], [1.785, 7.595, 11.475], [0.731, 0.381, 10.605], [0.452, 0.403, 5.934], [0.741, 2.457, 12.06], [10.4, 6.648, 6.49], [6.131, 1.59, 6.614], [0.47, 4.329, 10.019], [8.651, 7.478, 12.88], [1.228, 3.154, 5.539], [0.786, 3.999, 11.627], [7.602, 1.926, 7.174], [0.953, 1.858, 6.5], [0.658, 6.801, 10.639], [5.069, 4.354, 5.983], [8.799, 5.805, 9.842], [5.211, 9.428, 10.99], [7.065, 2.833, 11.676], [2.431, 1.623, 7.109], [10.278, 2.245, 7.554], [0.189, 0.962, 12.021], [7.968, 1.644, 10.973], [3.51, 1.493, 8.302], [5.62, 2.829, 5.662], [5.017, 1.381, 7.768], [7.306, 7.207, 12.064], [6.44, 4.312, 11.368], [8.871, 6.285, 6.004], [3.533, 5.26, 11.347], [10.099, 8.689, 14.974], [7.275, 6.494, 6.345], [7.224, 5.564, 12.007], [0.865, 9.151, 14.074], [2.263, 4.556, 7.6], [8.531, 4.134, 7.929], [7.169, 0.383, 10.416], [10.399, 9.663, 6.866], [6.222, 5.468, 5.59], [3.064, 0.186, 9.111], [1.107, 8.0, 12.908], [7.186, 9.444, 6.926], [9.932, 4.094, 19.41], [4.015, 10.245, 24.652], [8.303, 9.438, 20.362], [9.251, 7.734, 20.53], [9.251, 2.598, 22.65], [7.511, 7.805, 24.606], [7.517, 10.247, 24.654], [5.762, 3.846, 24.234], [7.174, 10.106, 18.959], [7.514, 1.187, 23.129], [0.602, 6.869, 16.7], [7.28, 1.467, 20.935], [4.013, 2.552, 24.601], [2.781, 2.956, 20.507], [4.017, 6.432, 23.128], [9.264, 0.068, 22.84], [1.759, 4.551, 17.182], [4.012, 4.995, 24.66], [5.104, 6.359, 18.836], [2.257, 2.592, 22.649], [0.517, 4.992, 24.664], [9.259, 7.846, 22.649], [5.766, 0.069, 22.837], [4.449, 3.98, 21.175], [5.713, 8.908, 15.771], [0.379, 9.082, 20.622], [3.755, 5.046, 17.897], [6.824, 8.165, 18.482], [0.519, 9.436, 17.746], [5.767, 9.097, 24.226], [5.76, 2.595, 22.646], [2.196, 8.111, 17.004], [7.512, 4.996, 24.664], [9.049, 2.614, 20.329], [2.131, 9.092, 15.143], [0.507, 2.55, 24.605], [9.261, 3.846, 24.239], [5.752, 7.534, 20.313], [5.766, 5.316, 22.844], [4.242, 1.447, 20.895], [7.514, 6.435, 23.134], [3.933, 6.962, 21.056], [5.702, 4.916, 16.885], [2.268, 9.094, 24.227], [0.518, 6.429, 23.132], [0.75, 0.131, 19.406], [3.503, 9.76, 17.335], [2.273, 7.841, 22.642], [7.507, 2.553, 24.607], [4.021, 7.802, 24.6], [9.266, 5.32, 22.852], [2.121, 7.803, 20.587], [4.014, 1.183, 23.127], [0.615, 5.505, 18.599], [2.591, 9.601, 19.851], [7.504, 6.759, 21.007], [0.513, 6.519, 20.953], [0.523, 7.8, 24.598], [4.645, 3.328, 18.944], [2.266, 5.314, 22.842], [9.265, 9.098, 24.232], [5.405, 9.507, 20.015], [7.863, 7.091, 16.194], [0.515, 10.241, 24.657], [5.91, 2.845, 17.196], [9.448, 8.082, 16.849], [2.295, 4.604, 19.583], [2.262, 0.066, 22.838], [0.513, 1.182, 23.131], [2.263, 3.845, 24.234], [7.059, 3.039, 19.02], [5.767, 7.844, 22.642], [8.81, 0.734, 14.906], [2.713, 1.324, 15.389], [5.96, 3.064, 20.573], [2.361, 1.516, 19.053], [3.822, 6.869, 16.655], [0.708, 0.055, 13.266], [7.265, 4.062, 21.162], [7.082, 10.319, 15.088], [9.308, 1.143, 18.822], [2.162, 6.983, 18.748], [1.649, 3.688, 14.59], [9.577, 7.006, 18.682], [0.488, 2.183, 16.76], [8.188, 9.97, 17.09], [3.818, 3.331, 16.602], [0.358, 1.596, 20.909], [5.575, 1.113, 15.601], [5.712, 0.95, 18.271], [4.02, 10.247, 15.384], [6.658, 10.132, 13.173], [2.045, 2.886, 16.009], [9.729, 6.167, 13.954], [7.754, 2.698, 16.578], [5.97, 7.047, 16.923], [9.182, 1.384, 16.74], [4.038, 0.251, 19.126]]}, "structure_after_r2SCAN": {"cell_angstrom": [10.5, 10.5, 30.0], "elements": "O O O O O O Si O O O O Si O Si O O O O O O Si Si O O O Si O O Si Si O O Si O O O Si Si O O O Si O Si O Si O O O O O Si Si Si O O Si Si O Si O Si O Si O O O Si O O O Si O O O Hf O O O Hf Hf Hf O O O Hf Hf O O O O O O O O O O O Hf O O Hf O Hf O Hf O O Hf Hf O O Hf O O Hf Hf Hf O O O O O Hf Hf Hf O O O O O O Hf O O O Hf Hf O O Hf Hf O O O O Mo O O O O Sn O O O O O O O O O O Sn O Mo Sn O Sn Sn Sn", "tags": "10001101011011010100010001101011110100110100101110011000110110110010001012112222121121221212222111111221211221212112211222212111121221121112221211111111111111111111111111", "positions_angstrom": [[10.585, 5.196, 12.842], [0.661, 9.747, 8.312], [6.392, 0.08, 6.047], [7.056, 6.276, 7.937], [9.029, 1.053, 11.906], [6.533, 4.441, 9.742], [3.548, 4.322, 8.559], [4.185, 9.553, 13.413], [1.014, 5.761, 5.689], [2.025, 9.05, 10.684], [5.962, 7.582, 12.733], [2.032, 4.522, 5.988], [3.047, 6.805, 11.793], [6.572, 9.394, 10.068], [0.21, 8.219, 6.194], [8.645, 2.235, 9.629], [8.786, 9.761, 7.037], [3.592, 5.45, 9.692], [6.623, 9.384, 8.461], [3.448, 2.837, 9.206], [7.683, 5.137, 8.868], [5.471, 9.132, 12.54], [4.848, 4.446, 7.589], [6.923, 8.059, 6.112], [3.56, 4.6, 5.336], [10.35, 5.882, 9.624], [4.9, 4.643, 11.82], [0.083, 6.417, 8.1], [1.585, 10.184, 9.612], [8.781, 2.547, 8.061], [7.37, 8.066, 10.601], [2.367, 4.284, 11.757], [1.715, 7.679, 11.463], [0.696, 0.724, 10.452], [0.452, 0.403, 5.934], [0.452, 2.642, 12.22], [10.4, 6.648, 6.49], [6.131, 1.59, 6.614], [0.334, 4.438, 10.178], [8.685, 7.551, 12.746], [1.228, 3.154, 5.539], [0.746, 4.154, 11.772], [7.602, 1.926, 7.174], [0.953, 1.858, 6.5], [0.652, 6.918, 10.55], [5.069, 4.354, 5.983], [8.754, 5.876, 9.842], [5.191, 9.339, 10.935], [6.983, 2.801, 11.659], [2.431, 1.623, 7.109], [10.278, 2.245, 7.554], [0.122, 1.12, 11.918], [7.89, 1.633, 10.931], [3.51, 1.493, 8.302], [5.62, 2.829, 5.662], [5.017, 1.381, 7.768], [7.349, 7.138, 11.975], [6.425, 4.31, 11.357], [8.871, 6.285, 6.004], [3.505, 5.305, 11.311], [10.001, 8.793, 14.772], [7.275, 6.494, 6.345], [7.3, 5.499, 11.997], [0.836, 9.304, 13.957], [2.263, 4.556, 7.6], [8.531, 4.134, 7.929], [7.108, 0.358, 10.41], [10.399, 9.663, 6.866], [6.222, 5.468, 5.59], [3.064, 0.186, 9.111], [0.971, 7.995, 12.917], [7.186, 9.444, 6.926], [10.337, 3.889, 19.212], [4.403, 10.025, 24.251], [8.763, 9.27, 19.87], [9.655, 7.56, 20.146], [9.64, 2.378, 22.249], [7.9, 7.585, 24.205], [7.906, 10.028, 24.254], [6.151, 3.626, 23.833], [7.608, 10.245, 18.675], [7.902, 0.968, 22.728], [0.704, 6.929, 15.892], [7.653, 1.176, 20.518], [4.401, 2.332, 24.2], [3.165, 2.804, 20.171], [4.406, 6.212, 22.728], [9.653, -0.152, 22.44], [2.053, 4.597, 16.881], [4.4, 4.776, 24.259], [5.473, 6.542, 18.315], [2.646, 2.372, 22.248], [0.906, 4.772, 24.263], [9.648, 7.626, 22.248], [6.155, -0.151, 22.436], [4.803, 3.788, 20.85], [6.148, 8.886, 15.502], [0.799, 8.874, 20.276], [4.101, 5.099, 17.503], [7.636, 8.033, 17.868], [0.761, 9.256, 17.462], [6.155, 8.877, 23.826], [6.148, 2.376, 22.245], [2.408, 7.948, 16.478], [7.901, 4.777, 24.263], [9.389, 2.415, 20.034], [2.102, 9.248, 14.964], [0.896, 2.33, 24.204], [9.65, 3.627, 23.838], [6.176, 7.423, 19.946], [6.154, 5.096, 22.444], [4.651, 1.296, 20.472], [7.903, 6.216, 22.733], [4.365, 6.793, 20.63], [6.059, 4.939, 16.478], [2.656, 8.874, 23.826], [0.906, 6.21, 22.731], [1.116, -0.036, 19.065], [3.794, 9.573, 16.989], [2.662, 7.621, 22.241], [7.895, 2.334, 24.206], [4.41, 7.583, 24.199], [9.654, 5.1, 22.451], [2.535, 7.643, 20.176], [4.402, 0.963, 22.726], [0.998, 5.29, 18.509], [2.989, 9.474, 19.553], [7.902, 6.578, 20.582], [0.931, 6.295, 20.504], [0.911, 7.58, 24.198], [5.174, 3.403, 18.594], [2.654, 5.094, 22.441], [9.654, 8.879, 23.831], [5.884, 9.335, 19.487], [8.448, 6.882, 15.517], [0.904, 10.021, 24.257], [6.279, 2.835, 16.834], [9.495, 8.147, 16.815], [2.757, 4.504, 19.273], [2.651, -0.154, 22.437], [0.902, 0.962, 22.73], [2.652, 3.626, 23.834], [7.479, 2.742, 18.662], [6.155, 7.625, 22.241], [9.092, 0.936, 14.57], [3.087, 1.311, 15.194], [6.317, 2.886, 20.197], [2.729, 1.38, 18.694], [4.073, 6.784, 16.165], [0.745, 0.124, 13.052], [7.657, 3.821, 20.807], [7.477, 10.36, 14.757], [9.675, 1.052, 18.484], [2.486, 6.896, 18.296], [1.967, 3.608, 14.335], [10.03, 6.782, 18.296], [0.838, 2.17, 16.545], [8.474, 10.141, 16.758], [4.154, 3.374, 16.334], [0.724, 1.366, 20.564], [5.955, 1.144, 15.313], [5.983, 0.884, 17.888], [4.401, 10.277, 15.209], [6.758, 10.056, 12.968], [2.382, 2.869, 15.766], [9.876, 6.685, 13.967], [8.136, 2.891, 16.249], [6.426, 7.002, 16.437], [9.496, 1.52, 16.406], [4.391, 0.087, 18.732]]}, "run_times": ["melt and quench of 2 cells with the learned potential PET-MAD, 64 runs (170 atoms): 3,435 to 5,877 s each on 4 vCPUs (AMD EPYC, Intel Xeon).", "r²SCAN relaxation, 128 runs (170 atoms): 149 to 1,060 s each on 16 vCPUs (AMD EPYC, Intel Xeon).", "HSE06 single point, 3 runs (170 atoms): 478 to 799 s each on 16 vCPUs (AMD EPYC, Intel Xeon)."]}